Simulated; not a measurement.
{"formula": "MoN", "space_group": "P6_3mc", "property": "band gap", "method": {"name": "HSE06, without phonons or spin–orbit coupling", "program": "dft", "known_error": "In our tests HSE06 closed several narrow gaps, of up to 0.3 eV, and an optical one of 0.75 eV. A zero can also be false where the real crystal has a lower symmetry."}, "notes": ["The calculation keeps the crystal's symmetry, so it could miss a gap that needs orbitals or charges to order, or atoms to pair."], "structure": {"cell": {"a": 5.737, "c": 5.638}, "sites": [["Mo", "2a", 0, 0, 0], ["Mo", "6c", 0.4858, 0.5142, 0.0066], ["N", "2b", "1/3", "2/3", 0.7312], ["N", "6c", 0.1665, 0.8335, 0.2628]], "relaxed_in": "r²SCAN", "starting_structure": "a measured one from the Crystallography Open Database"}, "values": {"band_gap_eV": 0.0}, "measured": ["Measured: band gap 0 eV (hexagonal, ordered, a metal, no gap).", "Measured: band gap 0 eV (a metal, no gap)."], "ground_state": {"method": "r²SCAN", "program": "dft", "energy_above_hull_meV_per_atom": 33, "band_gap_eV": 0.0, "magnetic_order": "none"}, "run_times": {"this_property": ["HSE06 single point with band energies (16 atoms, 5×5×5 k-mesh, bands at 5 k-points): 65 s on 16 vCPUs (AMD EPYC).", "HSE06 single point (16 atoms, 5×5×5 k-mesh): 22 s on 16 vCPUs (AMD EPYC).", "Together these used 23 vCPU-minutes."]}}